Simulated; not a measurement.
{"series": "β-Hydride elimination from X in Ta(NEt)X3, in the gas", "what_changes": "the ligand X", "about": "These values are gathered from the members' own records, and the series may have further members that aren't given here. A pair of members is compared in the methods that have both. The methods disagree on it if two put it in opposite orders, each by more than any stated margin, and it's otherwise too close to tell if one is within that margin. Signs are counted likewise. A percentage is null where the mean size is within the margin. Agreement between methods doesn't show that they're right.", "quantities": [{"quantity": "the reaction's enthalpy at 298 K, in kJ/mol", "methods_and_checks": ["Single points, in Gaussian bases, on PBE0-D3(BJ) structures, with shared vibrational and spin–orbit terms. CCSD(T) is in a triple-zeta basis, with MP2's correction to quadruple zeta. A member may never have been made. The check that follows covers only the members that are marked as within it. On 16 measured enthalpies of reductive elimination (of H2, CH4, SiH4 or a halogen, mostly from groups 13 and 14), ωB97M-V is off by a mean of 11 kJ/mol (3.7%), and passes the marks that were set beforehand."], "members": [{"member": "Ta(NEt)Et3 (X = Et)", "ωB97M-V": 119.2, "PBE0-D3(BJ)": 134.4, "r²SCAN-D4": 126.6, "ωB97M(2)": 118.9, "CCSD(T)": 116.5}, {"member": "Ta(NEt)(OiPr)3 (X = OiPr, isopropoxo)", "ωB97M-V": 195.6, "PBE0-D3(BJ)": 200.9, "r²SCAN-D4": 201.0, "ωB97M(2)": 198.8, "CCSD(T)": 205.5}], "agreement": {"margin": 4.0, "all methods": {"on_each_member's_sign": {"agree": 2, "disagree": 0}, "on_each_pair's_order": {"agree": 1, "disagree": 0}}, "PBE0-D3(BJ) against ωB97M-V": {"on_each_member's_sign": {"agree": 2, "disagree": 0}, "on_each_pair's_order": {"agree": 1, "disagree": 0}, "mean_difference": 10.3, "mean_absolute_difference_as_percent_of_the_mean_size": 6.5, "mean_absolute_difference_in_changes_between_members_as_percent_of_their_mean_size": 13.0}, "r²SCAN-D4 against ωB97M-V": {"on_each_member's_sign": {"agree": 2, "disagree": 0}, "on_each_pair's_order": {"agree": 1, "disagree": 0}, "mean_difference": 6.4, "mean_absolute_difference_as_percent_of_the_mean_size": 4.1, "mean_absolute_difference_in_changes_between_members_as_percent_of_their_mean_size": 2.6}, "ωB97M(2) against ωB97M-V": {"on_each_member's_sign": {"agree": 2, "disagree": 0}, "on_each_pair's_order": {"agree": 1, "disagree": 0}, "mean_difference": 1.45, "mean_absolute_difference_as_percent_of_the_mean_size": 1.1, "mean_absolute_difference_in_changes_between_members_as_percent_of_their_mean_size": 4.6}, "CCSD(T) against ωB97M-V": {"on_each_member's_sign": {"agree": 2, "disagree": 0}, "on_each_pair's_order": {"agree": 1, "disagree": 0}, "mean_difference": 3.6, "mean_absolute_difference_as_percent_of_the_mean_size": 4.0, "mean_absolute_difference_in_changes_between_members_as_percent_of_their_mean_size": 16.5}}}, {"quantity": "the saddle point's enthalpy over the separate reactants at 298 K, in kJ/mol", "methods_and_checks": ["Single points, in Gaussian bases, on PBE0-D3(BJ) structures, with shared vibrational and spin–orbit terms. CCSD(T) is in a triple-zeta basis, with MP2's correction to quadruple zeta. A member may never have been made. The check that follows covers only the members that are marked as within it. A check on 9 measured activation energies (of β-hydride elimination from alkyls of B, Al and Ga, and of the decay of SiH4, Si2H6 and GeH4) missed its marks, as only 5 gave a saddle in PBE0. With ωB97M-V added for such saddles, 9 of the same cases give one, and ωB97M-V is off by a mean of 10 kJ/mol (6.3%), and most on Si2H6, whose saddle lies under its products. Its changes between like molecules are 83% off, and too few are clear for a verdict."], "members": [{"member": "Ta(NEt)Et3 (X = Et)", "note": "PBE0-D3(BJ) gave no saddle here that could be followed down to both sides, so for this barrier the structures and vibrations of the saddle and the reactants are ωB97M-V's. In enthalpy the saddle lies below the separate products, so parting those takes more than this barrier.", "ωB97M-V": 111.6, "PBE0-D3(BJ)": 121.6, "r²SCAN-D4": 114.0, "ωB97M(2)": 110.2, "CCSD(T)": 111.6}, {"member": "Ta(NEt)(OiPr)3 (X = OiPr, isopropoxo)", "note": "In enthalpy the saddle lies below the separate products, so parting those takes more than this barrier.", "ωB97M-V": 182.7, "PBE0-D3(BJ)": 189.7, "r²SCAN-D4": 184.0, "ωB97M(2)": 184.1, "CCSD(T)": 191.7}], "agreement": {"margin": 4.0, "all methods": {"on_each_member's_sign": {"agree": 2, "disagree": 0}, "on_each_pair's_order": {"agree": 1, "disagree": 0}}, "PBE0-D3(BJ) against ωB97M-V": {"on_each_member's_sign": {"agree": 2, "disagree": 0}, "on_each_pair's_order": {"agree": 1, "disagree": 0}, "mean_difference": 8.5, "mean_absolute_difference_as_percent_of_the_mean_size": 5.8, "mean_absolute_difference_in_changes_between_members_as_percent_of_their_mean_size": 4.2}, "r²SCAN-D4 against ωB97M-V": {"on_each_member's_sign": {"agree": 2, "disagree": 0}, "on_each_pair's_order": {"agree": 1, "disagree": 0}, "mean_difference": 1.85, "mean_absolute_difference_as_percent_of_the_mean_size": 1.3, "mean_absolute_difference_in_changes_between_members_as_percent_of_their_mean_size": 1.5}, "ωB97M(2) against ωB97M-V": {"on_each_member's_sign": {"agree": 2, "disagree": 0}, "on_each_pair's_order": {"agree": 1, "disagree": 0}, "mean_difference": 0.0, "mean_absolute_difference_as_percent_of_the_mean_size": 1.0, "mean_absolute_difference_in_changes_between_members_as_percent_of_their_mean_size": 3.9}, "CCSD(T) against ωB97M-V": {"on_each_member's_sign": {"agree": 2, "disagree": 0}, "on_each_pair's_order": {"agree": 1, "disagree": 0}, "mean_difference": 4.5, "mean_absolute_difference_as_percent_of_the_mean_size": 3.1, "mean_absolute_difference_in_changes_between_members_as_percent_of_their_mean_size": 12.7}}}]}